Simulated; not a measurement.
{"formula": "BaTiOF4", "space_group": "Pbcm", "property": "relaxed structure and formation energy", "method": {"name": "r²SCAN", "program": "dft", "known_error": "On oxides and halides in our tests, it missed measured formation enthalpies by 0.07 eV per atom and volumes by 1% on average. Its competing phases and elements may have used any of our builds. Put on one zero, their energies agreed within 0.13 meV per atom in nine of ten, but about one magnetic run in fifty ended in another state."}, "notes": ["A learned potential took the relaxation's first steps, and DFT finished it. No distortion of lower symmetry was looked for, except any that an order of spins or orbitals brings, so the crystal may be unstable against one.", "The hull is built from a list of measured and predicted phases of these elements, in the same method. Most of those were relaxed by a learned potential and then loosely by DFT, which in a few left the potential's cell as it was.", "In our tests the cohesive energies of 22 transition metals missed by 0.4 eV per atom on average, and a compound carries its elements' errors in proportion.", "A label such as F1 counts that element's sites, in the structure's order.", "The formation energy is relative to bcc Ba, ω-Ti (lower in r²SCAN than its usual form), O₂ molecules and F₂ molecules.", "Our list of phases has no other structure of this formula, so none was compared.", "In a wide-gap oxide of Ti, V, Nb, Ta, Mo or W, the gap in r²SCAN is typically 0 to 15% below the measured edge of absorption, by our tests."], "values": {"formation_energy_eV_per_atom": -3.912, "energy_above_hull_meV_per_atom": 0, "cohesive_energy_eV_per_atom": 5.78, "band_gap_eV": 3.93, "gap_is_direct": true, "least_direct_gap_eV": 3.93, "density_g_per_cm3": 4.7, "volume_Å3_per_atom": 13.99, "magnetic_order": "none", "dimensions_of_bonding": 3, "is_polar": false, "nearest_neighbours_Å": {"Ti–F": 1.85, "Ti–O": 1.85, "Ba–F": 2.68}, "neighbours": {"Ba": "10 F at 2.68 to 3.24 Å and 2 O at 2.96 Å [2 more F at 3.62 Å]", "Ti": "4 F (1 at 1.85, 1 at 1.94 and 2 at 1.98 Å) and 2 O at 1.85 Å [TiF₄O₂ octahedron, angles 81 to 96°]", "O": "2 Ti at 1.85 Å (134° apart) and 2 Ba at 2.96 Å", "F1": "1 Ti at 1.94 Å and 3 Ba (2 at 2.86 and 1 at 3.04 Å)", "F2": "1 Ti at 1.85 Å and 1 Ba at 2.68 Å", "F3": "1 Ti at 1.98 Å and 3 Ba (1 at 2.70, 1 at 2.77 and 1 at 3.24 Å)"}, "shortest_distances_of_other_pairs_Å": {"Ti–Ti": 3.42, "Ba–Ti": 3.72}, "lowest_mixture_of_other_formulas": [{"formula": "Ba2TiOF6", "space_group": "Cc", "share_of_atoms": 0.476, "formation_energy_eV_per_atom": -3.987, "structure_is_from": "the Materials Project"}, {"formula": "BaTiF6", "space_group": "R-3m", "share_of_atoms": 0.381, "formation_energy_eV_per_atom": -3.973, "structure_is_from": "the Materials Project"}, {"formula": "TiO2", "space_group": "I4_1/amd", "share_of_atoms": 0.143, "formation_energy_eV_per_atom": -3.326, "structure_is_from": "the Materials Project"}], "energy_above_that_mixture_meV_per_atom": -25}, "measured": ["Measured at an unlisted temperature: a = 5.172 Å, b = 13.755 Å and c = 5.518 Å (European Journal of Solid State Inorganic Chemistry 29, 199, 1992; COD 1000332). The relaxed volume is 0.2% smaller. In the measured cell, the relaxed fractional coordinates put every atom within 0.02 Å of its measured place.", "Measured: volume 14.02 Å³/atom (diffraction)."], "structure": {"cell": {"a": 5.152, "b": 13.741, "c": 5.532}, "sites": [["Ba", "4d", 0.2415, 0.0932, 0.25], ["Ti", "4d", 0.186, 0.8232, 0.25], ["O", "4c", 0.9533, 0.25, 0], ["F", "4d", 0.1023, 0.4134, 0.25], ["F", "4d", 0.4905, 0.2647, 0.25], ["F", "8e", 0.3188, 0.5816, 0.5126]], "relaxed_in": "r²SCAN", "before_relaxation": {"source": "a measured one from the Crystallography Open Database", "space_group": "Pbcm", "cell": {"a": 5.172, "b": 13.755, "c": 5.518}, "sites": [["Ba", "4d", 0.243, 0.0939, 0.25], ["Ti", "4d", 0.1887, 0.8234, 0.25], ["O", "4c", 0.9496, 0.25, 0], ["F", "4d", 0.1006, 0.4122, 0.25], ["F", "4d", 0.4888, 0.2652, 0.25], ["F", "8e", 0.3188, 0.581, 0.5131]]}}, "notes_on_the_results": {"notes": ["Through its 2 O and 10 F, Ba shares faces with 2 Ba and 3 Ti, edges with 4 Ba and 1 Ti, and corners with 4 Ba and 3 Ti. Through its 2 O and 4 F, Ti shares faces with 3 Ba, an edge with 1 Ba, and corners with 3 Ba and 2 Ti (Ti–O–Ti 134°).", "The TiO₂ in the mixture lies 14 meV per atom below its usual form, which is in space group P4_2/mnm (COD 9001681).", "The relaxed crystal is itself among the listed phases, one from the Materials Project, and the Materials Project or the COD lists a sample in its space group.", "No moments survive from a start with parallel spins.", "The band gap is direct, at a point near k = (0.15, 0, 0). The conduction bands are as low at Γ, to within 0.01 eV. Here k is in the reciprocal axes of the conventional cell."]}, "run_times": {"relaxation_and_ground_state": ["r²SCAN single point (28 atoms, 24 k-points, spin-polarised): 30 s on 4 vCPUs (AMD EPYC).", "r²SCAN single point (28 atoms, 100 k-points): 13 s on 16 vCPUs (AMD EPYC).", "r²SCAN relaxation (28 atoms, 24 k-points, 5 steps): 8 s on 16 vCPUs (AMD EPYC).", "r²SCAN single point with band energies, 2 runs (28 atoms, 24 k-points): 7 s (bands at 17 k-points) and 15 s (bands at 39 k-points) on 16 vCPUs (AMD EPYC).", "Together these used 13 vCPU-minutes."]}}